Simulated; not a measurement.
{"material": "amorphous Al₀.₉Er₀.₁O₁.₅ on InAlAs₂", "family": "amorphous insulators on silicon, germanium and other cubic channels", "design": {"channel": "InAlAs2", "host": "Al", "guest": "Er", "share": 0.1, "nitrogen": 0}, "what": "one cell of amorphous Al₀.₉Er₀.₁O₁.₅", "formula": "Al43Er5O72", "method": "Quenched from the melt with the learned potential PET-MAD, which also gave the vibrations, and relaxed with its cell in r²SCAN (our DFT code). The gap with vibrations is from one snapshot, so its difference from the gap at rest is noisy. A gap is at Γ. It passes over one filled level for every 20 anions, and up to as many empty ones that are spread over fewer than ten atoms. Our DFT code is version 0.2.0, and VASP is version 6.6.1, in our patched build r10. PET-MAD gives forces in two ways, as the gradient of its energy and by a quicker direct prediction, which needn't agree with it. This cell was quenched with the gradient, and the glasses in the method's own check against measurements with the direct forces. The optical permittivity is from r²SCAN in VASP.", "check_against_measurements": {"summary": "This method failed its check, against internal photoemission from one group on 12 channels and photoemission from seven groups on silicon. Between channels, a change in the insulator's conduction edge over the channel's valence edge was 0.68 eV off (root mean square), where 0.5 was allowed and predicting no change gives 0.70. A change of insulator was 0.69 eV off for electrons, against 0.64, and 0.87 for holes, against 0.92. Without silica, both were about twice as far off as predicting no change. Against internal photoemission, the conduction edges of insulators other than silica lay 0.5 eV too low on silicon, on average, and 0.5 eV too high on germanium. Barriers for holes were 0.7 eV too high on average, and Al₂O₃'s and HfO₂'s on silicon 0.9 to 2.3 eV too high. Nine of the alloy channels weren't compared, SiGe among them. The channel's gap, which the barrier for electrons subtracts, is unchecked, as are the density, the permittivity and the bonds.", "properties": {}}, "known_limit": "Where our DFT code holds a lanthanide's 4f shell in the core, it uses pslibrary's PAW files with an added f projector. That projector was set by agreement with VASP, so a repeat in VASP isn't wholly independent.", "caveats": ["The learned potential treated Er as Y. DFT has Er with its 4f shell in the core, so the edges leave out any 4f levels.", "By our own rule, a cell is partly crystallised if its cations' strongest Bragg peak is over half a perfect crystal's. Glassy ones have 0.15 to 0.4 of it, and some lie between.", "The hybrid's gaps of these glasses can miss those of real films by about 2 eV either way. Silica's is 9.9 eV against a measured 8.9 (Afanas'ev and Stesmans, 2000)."], "quench_ps": 13.8, "partly_crystallised": false, "density_g_cm3": 3.676, "optical_permittivity_zz": 2.755, "gap_ev": {"r2scan": 4.497, "hse06": 5.557, "dielectric_dependent_pbe0": 7.414, "dielectric_dependent_pbe0_with_vibrations": 7.167}, "cations": {"Al": {"anions_around": 4.465, "median_bond_angstrom": 1.804}, "Er": {"anions_around": 6.4, "median_bond_angstrom": 2.303}}, "largest_force_left_ev_angstrom": 0.049, "structure_from_learned_potential": {"lattice_angstrom": [[11.335, 0.0, 0.0], [0.0, 11.335, 0.0], [0.0, 0.0, 11.335]], "sites_fractional": [["O", 0.1164, 0.6322, 0.2275], ["O", 0.3447, 0.3229, 0.9773], ["O", 0.0105, 0.2586, 0.6924], ["O", 0.376, 0.9652, 0.2098], ["Al", 0.3109, 0.1422, 0.9421], ["O", 0.3322, 0.2547, 0.3187], ["Al", 0.4301, 0.3421, 0.4066], ["O", 0.2103, 0.4456, 0.672], ["Al", 0.9762, 0.3498, 0.8178], ["O", 0.2787, 0.55, 0.8926], ["O", 0.984, 0.4939, 0.7362], ["O", 0.7156, 0.0609, 0.3828], ["Al", 0.6086, 0.7997, 0.4685], ["O", 0.3048, 0.1004, 0.5179], ["Al", 0.1027, 0.6824, 0.0805], ["O", 0.2774, 0.1513, 0.1051], ["Al", 0.6218, 0.252, 0.5862], ["Al", 0.3124, 0.7025, 0.9101], ["Al", 0.5756, 0.8911, 0.7188], ["Al", 0.312, 0.9646, 0.7631], ["Al", 0.1797, 0.9286, 0.983], ["O", 0.8007, 0.1928, 0.1243], ["Al", 0.8478, 0.4522, 0.6456], ["Al", 0.4101, 0.6218, 0.3905], ["O", 0.0926, 0.533, 0.0354], ["Al", 0.3317, 0.2835, 0.1627], ["Al", 0.7796, 0.0391, 0.0402], ["O", 0.4615, 0.7175, 0.9438], ["Al", 0.8676, 0.3151, 0.211], ["O", 0.8809, 0.7355, 0.8666], ["O", 0.8132, 0.4057, 0.0694], ["Al", 0.9287, 0.8546, 0.9645], ["O", 0.5374, 0.7031, 0.3605], ["O", 0.0983, 0.6602, 0.7937], ["O", 0.5522, 0.107, 0.5568], ["O", 0.6423, 0.7607, 0.7801], ["Al", 0.6902, 0.0439, 0.5305], ["Al", 0.1021, 0.4838, 0.1878], ["O", 0.17, 0.9471, 0.682], ["O", 0.2855, 0.8002, 0.792], ["O", 0.4823, 0.1519, 0.9691], ["O", 0.5747, 0.2926, 0.437], ["Al", 0.0216, 0.8829, 0.216], ["Al", 0.5459, 0.5901, 0.9372], ["O", 0.0664, 0.8749, 0.8874], ["O", 0.6791, 0.4076, 0.6128], ["O", 0.1275, 0.3756, 0.8712], ["O", 0.5365, 0.8062, 0.168], ["O", 0.4709, 0.4832, 0.3625], ["O", 0.7185, 0.8197, 0.34], ["O", 0.6397, 0.3233, 0.9312], ["Al", 0.6384, 0.7211, 0.2437], ["Al", 0.2417, 0.471, 0.5273], ["O", 0.4315, 0.9266, 0.6626], ["O", 0.7325, 0.1277, 0.9214], ["O", 0.1488, 0.0886, 0.9262], ["O", 0.4848, 0.9058, 0.4267], ["O", 0.3241, 0.7309, 0.3143], ["O", 0.329, 0.9682, 0.9384], ["Er", 0.6365, 0.1954, 0.2574], ["Al", 0.4307, 0.014, 0.5314], ["Al", 0.2233, 0.432, 0.9866], ["Er", 0.1523, 0.6913, 0.4003], ["O", 0.3204, 0.1278, 0.7791], ["Al", 0.5029, 0.3211, 0.0122], ["O", 0.9108, 0.9865, 0.2621], ["Al", 0.6548, 0.3813, 0.7808], ["O", 0.1168, 0.2634, 0.4827], ["O", 0.337, 0.3461, 0.5267], ["O", 0.6901, 0.6317, 0.9909], ["O", 0.9479, 0.0431, 0.7473], ["O", 0.491, 0.2833, 0.1645], ["O", 0.6669, 0.9005, 0.5853], ["O", 0.3092, 0.6078, 0.5053], ["Er", 0.216, 0.2499, 0.668], ["O", 0.9379, 0.241, 0.9251], ["Al", 0.7337, 0.7529, 0.9081], ["Al", 0.1332, 0.8062, 0.76], ["Al", 0.0086, 0.3668, 0.414], ["Al", 0.148, 0.5148, 0.7902], ["O", 0.2188, 0.764, 0.0192], ["O", 0.1206, 0.4888, 0.4297], ["O", 0.6099, 0.6665, 0.553], ["Al", 0.915, 0.1526, 0.6367], ["Al", 0.2297, 0.1851, 0.4143], ["O", 0.5894, 0.5281, 0.7955], ["Al", 0.9913, 0.0869, 0.3653], ["O", 0.5416, 0.4791, 0.0464], ["Al", 0.2402, 0.038, 0.2023], ["O", 0.9717, 0.0493, 0.5226], ["O", 0.2304, 0.4033, 0.149], ["O", 0.0016, 0.7963, 0.6555], ["Al", 0.6984, 0.5082, 0.094], ["Al", 0.5908, 0.1406, 0.8559], ["O", 0.9323, 0.2267, 0.3397], ["Al", 0.9985, 0.0979, 0.895], ["O", 0.7597, 0.8776, 0.9924], ["O", 0.8134, 0.3702, 0.7844], ["Er", 0.5007, 0.936, 0.031], ["O", 0.9796, 0.7826, 0.0986], ["O", 0.5735, 0.9845, 0.8387], ["Er", 0.6775, 0.4743, 0.4121], ["O", 0.0661, 0.8466, 0.3556], ["Al", 0.945, 0.6608, 0.7428], ["O", 0.5787, 0.2475, 0.7375], ["O", 0.1373, 0.9484, 0.1329], ["O", 0.734, 0.3541, 0.2817], ["Al", 0.6567, 0.6297, 0.691], ["O", 0.8839, 0.4234, 0.4971], ["Al", 0.0208, 0.9511, 0.6376], ["Al", 0.7894, 0.2719, 0.9794], ["O", 0.7648, 0.1645, 0.5982], ["O", 0.1482, 0.0891, 0.3204], ["O", 0.674, 0.0107, 0.1577], ["Al", 0.4304, 0.8416, 0.2866], ["O", 0.8096, 0.6056, 0.6744], ["O", 0.7026, 0.5846, 0.2294], ["O", 0.9873, 0.4103, 0.2533], ["O", 0.9288, 0.0094, 0.0034], ["Al", 0.7582, 0.9572, 0.2809]]}, "structure_after_r2scan": {"lattice_angstrom": [[10.866, 0.17, -0.403], [0.17, 11.598, 0.116], [-0.403, 0.116, 11.305]], "sites_fractional": [["O", 0.1377, 0.6252, 0.2451], ["O", 0.3409, 0.3428, 0.9953], ["O", 0.0169, 0.2601, 0.6873], ["O", 0.3477, 0.9932, 0.317], ["Al", 0.3174, 0.1059, 0.9513], ["O", 0.3298, 0.2655, 0.3166], ["Al", 0.4321, 0.3534, 0.4018], ["O", 0.226, 0.4274, 0.6903], ["Al", 0.9761, 0.345, 0.8127], ["O", 0.2752, 0.5591, 0.8998], ["O", 0.9741, 0.4981, 0.7217], ["O", 0.7176, 0.0523, 0.3756], ["Al", 0.6392, 0.8004, 0.4771], ["O", 0.2877, 0.1133, 0.5178], ["Al", 0.1135, 0.686, 0.1001], ["O", 0.2822, 0.1474, 0.1088], ["Al", 0.6141, 0.251, 0.5728], ["Al", 0.316, 0.7042, 0.9208], ["Al", 0.5702, 0.8834, 0.7021], ["Al", 0.304, 0.9557, 0.7241], ["Al", 0.1947, 0.9138, 0.9973], ["O", 0.8012, 0.1994, 0.1075], ["Al", 0.8271, 0.459, 0.6417], ["Al", 0.4531, 0.637, 0.4504], ["O", 0.0877, 0.5491, 0.0453], ["Al", 0.3326, 0.2832, 0.1538], ["Al", 0.7815, 0.0624, 0.0394], ["O", 0.4749, 0.7069, 0.9543], ["Al", 0.8716, 0.3225, 0.1977], ["O", 0.8904, 0.7197, 0.8663], ["O", 0.8409, 0.4008, 0.0544], ["Al", 0.9228, 0.8435, 0.9679], ["O", 0.6088, 0.6661, 0.3942], ["O", 0.1057, 0.6601, 0.7531], ["O", 0.5393, 0.1102, 0.5304], ["O", 0.633, 0.7571, 0.7862], ["Al", 0.6834, 0.0421, 0.5212], ["Al", 0.0981, 0.4876, 0.1936], ["O", 0.156, 0.9239, 0.6573], ["O", 0.2852, 0.8199, 0.813], ["O", 0.4711, 0.1672, 0.9472], ["O", 0.5877, 0.2967, 0.4167], ["Al", 0.0309, 0.8835, 0.2274], ["Al", 0.5437, 0.5695, 0.9356], ["O", 0.0667, 0.8619, 0.8964], ["O", 0.6647, 0.4069, 0.6055], ["O", 0.1124, 0.3958, 0.883], ["O", 0.5312, 0.8118, 0.1924], ["O", 0.4732, 0.4965, 0.3844], ["O", 0.7431, 0.8198, 0.3433], ["O", 0.6343, 0.3332, 0.9215], ["Al", 0.6536, 0.7196, 0.2565], ["Al", 0.2626, 0.4755, 0.553], ["O", 0.4207, 0.9258, 0.6272], ["O", 0.7227, 0.131, 0.9068], ["O", 0.1535, 0.0615, 0.9329], ["O", 0.5241, 0.9031, 0.4239], ["O", 0.3598, 0.738, 0.3565], ["O", 0.3559, 0.9565, 0.0006], ["Er", 0.6608, 0.2026, 0.2591], ["Al", 0.4154, 0.016, 0.4878], ["Al", 0.2161, 0.4461, 0.9976], ["Er", 0.1791, 0.692, 0.4149], ["O", 0.3073, 0.0985, 0.779], ["Al", 0.5027, 0.3183, 0.01], ["O", 0.9138, 0.9889, 0.2544], ["Al", 0.6368, 0.3796, 0.7686], ["O", 0.1073, 0.2819, 0.4765], ["O", 0.3503, 0.3472, 0.5292], ["O", 0.7023, 0.5933, 0.9718], ["O", 0.9514, 0.0428, 0.7344], ["O", 0.4995, 0.268, 0.1617], ["O", 0.6885, 0.9041, 0.5942], ["O", 0.3307, 0.6065, 0.5403], ["Er", 0.2275, 0.2407, 0.6572], ["O", 0.9433, 0.2261, 0.9108], ["Al", 0.7408, 0.7198, 0.9074], ["Al", 0.1207, 0.8085, 0.7613], ["Al", 0.0127, 0.4052, 0.4321], ["Al", 0.1459, 0.514, 0.7838], ["O", 0.2334, 0.7572, 0.0378], ["O", 0.1234, 0.5117, 0.4638], ["O", 0.5454, 0.7139, 0.5784], ["Al", 0.9179, 0.1571, 0.6281], ["Al", 0.2186, 0.2048, 0.4047], ["O", 0.5622, 0.5242, 0.7828], ["Al", 0.9707, 0.1006, 0.3546], ["O", 0.5427, 0.4706, 0.0536], ["Al", 0.2315, 0.053, 0.2151], ["O", 0.9644, 0.0593, 0.5103], ["O", 0.216, 0.3962, 0.1543], ["O", 0.9639, 0.805, 0.657], ["Al", 0.71, 0.4901, 0.1001], ["Al", 0.572, 0.1325, 0.8376], ["O", 0.8808, 0.224, 0.3234], ["Al", 0.9971, 0.0815, 0.8874], ["O", 0.7508, 0.8388, 0.9967], ["O", 0.8074, 0.3719, 0.7839], ["Er", 0.5433, 0.8885, 0.0102], ["O", 0.9872, 0.7853, 0.111], ["O", 0.5587, 0.9789, 0.8209], ["Er", 0.6815, 0.476, 0.3854], ["O", 0.0773, 0.8412, 0.3692], ["Al", 0.9336, 0.6631, 0.7271], ["O", 0.5656, 0.2451, 0.7216], ["O", 0.151, 0.942, 0.1477], ["O", 0.7212, 0.3801, 0.2327], ["Al", 0.6232, 0.6349, 0.6936], ["O", 0.8683, 0.4384, 0.4916], ["Al", 0.9986, 0.9458, 0.6182], ["Al", 0.7926, 0.2773, 0.9584], ["O", 0.7589, 0.1651, 0.5886], ["O", 0.1241, 0.1193, 0.3073], ["O", 0.6778, 0.0055, 0.1395], ["Al", 0.429, 0.8592, 0.3011], ["O", 0.78, 0.6103, 0.6619], ["O", 0.7206, 0.5945, 0.2136], ["O", 0.9891, 0.4145, 0.27], ["O", 0.9156, 0.9976, 0.9899], ["Al", 0.7589, 0.9528, 0.2737]]}, "run_times": ["r²SCAN and HSE06 on the channel's crystal in our DFT code (8 atoms): 322 s on 16 vCPUs (Intel Xeon).", "melt and quench of the insulator on the channel with PET-MAD, 10 runs (265 atoms): 806 to 1,830 s each on 16 vCPUs (AMD EPYC, Intel Xeon).", "r²SCAN relaxation of the stack in our DFT code, 10 runs (265 atoms): 168 to 644 s each on 16 vCPUs (AMD EPYC, Intel Xeon).", "melt, quench and vibrations of the glass with PET-MAD, on its energy's gradient, 6 runs (120 atoms): 4,378 to 6,152 s each on 4 vCPUs (AMD EPYC).", "r²SCAN relaxation of the glass in our DFT code, 6 runs (120 atoms): 99 to 386 s each on 16 vCPUs (AMD EPYC, Intel Xeon).", "levels of the glass in our DFT code, once with HSE06 and twice with dielectric-dependent PBE0, 6 runs (120 atoms): 188 to 374 s each on 16 vCPUs (AMD EPYC, Intel Xeon)."]}